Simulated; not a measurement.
{"formula": "Na3U2PuS6", "space_group": "C2/m", "property": "electric field gradients and quadrupole couplings", "method": {"name": "r²SCAN", "program": "dft", "known_error": "In our tests on 74 crystals, none a known magnet or with a U, 83 quadrupole couplings lay typically 10% from the measured ones, but small ones can be far off, and in four salts with nearly degenerate d orbitals Fe's Mössbauer splittings were mostly 1.6 to 3 times too large."}, "notes": ["The gradients are for atoms at rest. Vzz is the tensor's principal value of largest size. A coupling is the size of eQVzz/h, for the isotope's tabulated quadrupole moment Q (Stone, IAEA, INDC(NDS)-0833, 2021). A site's number counts its element's sites in the structure's order.", "Spin–orbit coupling is left out, which can move the gradients at and beside U and Pu. In our tests it moved some heavy elements' by next to nothing, and Bi's in Bi₂Se₃ by over half.", "The gradients are those of the magnetic state, whose order, uneven filling of the orbitals or slight distortion can give a site a gradient or an asymmetry that the structure's symmetry forbids. Where it makes a site's atoms differ, the largest is given. An NQR line leaves out the hyperfine field of that order, which would split it.", "The remaining notes are on the crystal's structure and ground state.", "A partly filled 5f shell has several states in r²SCAN, and a calculation can end in one that is up to 0.1 eV per atom above the lowest, with another gap and another ranking of the magnetic orders.", "The ground state's moments on uranium and plutonium are the spins alone, without the orbital moments that spin–orbit coupling brings. The real moments on uranium and plutonium, and their order, may be quite different, or they may vanish.", "r²SCAN puts the filled 5f levels of uranium and plutonium too high and the empty ones too low, which can close a gap, and then makes its magnetic order unreliable.", "r²SCAN can give a metal moments that are too large, or that the real one lacks, and can choose the wrong order."], "caution": "Some of these results are doubtful; see the notes after them.", "values": {"sites": {"Na1": {"Vzz_1e21_V_per_m2": -0.12, "asymmetry": 0.57, "Vzz_axis": "at 27° to its shortest bond (to S)", "isotope": "23Na", "quadrupole_coupling_size_MHz": 0.298, "highest_NQR_line_MHz": 0.157}, "Na2": {"Vzz_1e21_V_per_m2": -0.09, "asymmetry": 0.28, "Vzz_axis": "at 49° to its shortest bond (to S)", "isotope": "23Na", "quadrupole_coupling_size_MHz": 0.231, "highest_NQR_line_MHz": 0.117}, "U": {"Vzz_1e21_V_per_m2": null}, "Pu": {"Vzz_1e21_V_per_m2": null}, "S1": {"Vzz_1e21_V_per_m2": null}, "S2": {"Vzz_1e21_V_per_m2": null}}}, "structure": {"cell": {"a": 7.046, "b": 12.185, "c": 7.077, "beta": 109.47}, "sites": [["Na", "2a", 0, 0, 0], ["Na", "4g", 0, 0.3341, 0], ["U", "4h", 0, 0.1666, 0.5], ["Pu", "2d", 0, 0.5, 0.5], ["S", "4i", 0.2424, 0, 0.7341], ["S", "8j", 0.2448, 0.3323, 0.7341]], "relaxed_in": "r²SCAN", "starting_structure": "a calculated one from the Alexandria database"}, "ground_state": {"method": "r²SCAN", "program": "dft", "energy_above_hull_meV_per_atom": 0, "magnetic_order": "ferromagnetic", "kind_of_order_is_decided_in_this_method": false}, "notes_on_the_results": {"notes": ["In 10²¹ V/m², Vzz comes out as +8.07 (asymmetry 0.12) at U and +9.73 (asymmetry 0.00) at Pu. That isn't given as a value, since the f shell may be partly filled, and this calculation can't be relied on for which of its orbitals are filled.", "In 10²¹ V/m², Vzz comes out as −0.1 (asymmetry 0.10) at S1 and +0.3 (asymmetry 0.19) at S2. That isn't given as a value, since it changes much with the k-points.", "At Na1, a coarser mesh of k-points changes the gradient by 29%.", "At Na2, a coarser mesh of k-points changes the gradient by 14%.", "The remaining notes are on the crystal's structure and ground state.", "The magnetic order is undecided, since the lowest states are too close to rank with confidence.", "The gap depends on the order: in r²SCAN and on the same k-points, another state, with opposed spins and no net moment, has a gap of 0.26 eV.", "The ground state's bands, in r²SCAN, touch or overlap only slightly, and that functional can close a real gap.", "Spin–orbit coupling takes the ground state's density of states at the Fermi level from 0.17 to 0.20 per eV per atom."]}, "run_times": {"this_property": ["r²SCAN single point with electric field gradients (12 atoms, 9×9×9 k-mesh, spin-polarised): 13 min on 32 vCPUs (Intel Xeon).", "r²SCAN single point with electric field gradients (12 atoms, 288 k-points, spin-polarised): 10 min on 16 vCPUs (Intel Xeon).", "Together these used 9.6 vCPU-hours."]}}